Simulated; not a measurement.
{"formula": "IrAuZn", "space_group": "P4/nmm", "property": "Bader charges", "method": {"name": "r²SCAN, with Bader's analysis of the density", "program": "our DFT code", "known_error": "In our tests on over 100 crystals, our DFT code's and VASP's mean charges of an element differed by 0.01 e in the median, and by about 0.3 e at most, in perchlorates, where our DFT code's match a calculation with all the electrons."}, "notes": ["A Bader charge is not an oxidation state: in a salt it's usually smaller, and in an alloy it also counts how the atoms share the space.", "Our own script averages the atoms' charges, and gives any maximum of the density on a bond between two like atoms of a non-metal or metalloid to those atoms.", "Electrons between the atoms, as in an electride, count as an atom's unless the density has a maximum there.", "The values leave out spin–orbit coupling."], "structure": {"origin_choice": 2, "cell": {"a": 2.775, "c": 11.774}, "sites": [["Ir", "2c", 0.25, 0.25, 0.0769], ["Au", "2c", 0.25, 0.25, 0.3992], ["Zn", "2c", 0.25, 0.25, 0.768]], "relaxed_in": "r²SCAN", "starting_structure": "a calculated one from the Alexandria database"}, "values": {"mean_charges_e": {"Ir": -0.31, "Au": -0.27, "Zn": 0.58}, "mean_basin_volumes_Å3": {"Ir": 16.1, "Au": 18.5, "Zn": 10.8}}, "ground_state": {"method": "r²SCAN", "program": "our DFT code", "energy_above_hull_meV_per_atom": 26, "magnetic_order": "none"}, "run_times": {"this_property": ["Our DFT code, r²SCAN single point with Bader charges (6 atoms, 972 k-points): 20 s on 4 vCPUs (AMD EPYC)."]}}